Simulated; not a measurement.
{"formula": "La3CuSiS7", "space_group": "P6_3", "property": "point defect", "of": {"defect": "Zr on La's site"}, "method": {"name": "r²SCAN supercell at one k-point, searched from several starting structures in PBEsol, corrected for its size, and set against HSE06's band edges", "program": "VASP 6.6.1, with our DFT code for the band edges and the permittivity, and pydefect 0.10.1 for the correction", "known_error": "Twenty donors' levels were 0.15 eV from measured ones on average, but the seven deeper than 0.1 eV were 0.4 off and the worst 1.4; formation energies were 0.5 eV off for Schottky and Frenkel pairs, nearly all in halides, and a like calculation of neutral oxygen vacancies was 0.8 eV off."}, "notes": ["Charges from +1 to −1 were calculated, in a supercell of 48 atoms whose images lie 10.4 Å apart. There, at one mean-value k-point, away from Γ, VASP relaxed twelve defect structures with PBEsol, and then, with r²SCAN, the best at each charge that the defect held. A relaxation stops, often at its first step in the second functional, once it is predicted to gain under 4 meV more in the first or 8 meV in the second, and that gain is counted. One that runs out of steps may have up to 50 meV left. The size correction (after Kumagai and Oba) uses a static permittivity of 14.1 to 15.8 by axis.", "The remaining notes are on the crystal's structure and ground state.", "r²SCAN puts Cu's and Ag's filled d levels too high, so such a compound's gap is typically 0.6 to 1.1 eV too narrow, and can close."], "caution": "Some of these results are doubtful; see the notes after them.", "structure": {"cell": {"a": 10.358, "c": 5.851}, "sites": [["La", "6c", 0.1233, 0.3568, 0], ["Cu", "2a", 0, 0, 0.0223], ["Si", "2b", "1/3", "2/3", 0.4138], ["S", "2b", "1/3", "2/3", 0.7732], ["S", "6c", 0.0843, 0.2466, 0.5135], ["S", "6c", 0.1161, 0.5899, 0.2752]], "relaxed_in": "r²SCAN", "starting_structure": "a calculated one from the Materials Project"}, "values": {"host_band_gap_eV": 2.67, "stable_charges": [1, 0], "further_charges_may_be_stable": true, "transition_levels": [{"charges": "+1/0", "above_valence_band_eV": 1.99, "below_conduction_band_eV": 0.68, "kind": "electron localised at the defect"}], "formation_energy_with_fermi_level_at_valence_band_top_eV": {"+1": -0.62, "0": 1.37, "-1": 4.36}, "formation_energy_with_fermi_level_in_mid_gap_eV": 0.72, "growth_for_these_energies": {"favours_the_defect": "most", "chemical_potentials_from_elements_at_0_K_eV": {"Zr": -3.1, "La": -4.91}, "in_equilibrium_with": ["elemental Si", "solid Cu₄Si from our own calculations", "solid SiS₂ from the Materials Project", "solid CuZr₄S₈ from the Materials Project"]}, "unpaired_electrons": {"+1": 0, "0": 1}, "capture_of_a_carrier": {"charge_before": 0, "captures": "hole", "zero_phonon_line_eV": 1.99, "relaxation_energy_eV": 0.34, "mean_phonon_energy_meV": 28, "huang_rhys_factor": 11.8, "classical_barrier_to_nonradiative_capture_eV": 2.03, "emission_peak_if_radiative_eV": 1.65, "emission_width_at_300_K_eV": 0.33}}, "ground_state": {"method": "r²SCAN", "program": "our DFT code", "energy_above_hull_meV_per_atom": 0, "magnetic_order": "none"}, "notes_on_the_results": {"notes": ["Aligned by the mean electrostatic potential, HSE06's valence-band top lies 0.49 eV below r²SCAN's, and its conduction-band bottom 0.14 eV above r²SCAN's, whose gap is 2.04 eV with the supercell's settings. Unless it is said below, a deep level stays put while those edges move, so its depth changes by that edge's shift.", "At the level (+1/0) the electron is localised on a single Zr (one with 8 S neighbours). Its energy is taken from the orbital that it fills, in the distorted cell with that orbital empty, since r²SCAN would spread it out, and moves with the conduction-band bottom from r²SCAN to HSE06. It isn't known whether the defect can turn negative, since no starting structure put a second electron into the first one's distortion.", "At a charge of +1, it has 8 S at 2.58 to 3.14 Å and 1 Cu at 3.00 Å, where La had 8 S at 2.88 to 3.17 Å and 1 Cu at 3.25 Å. At a charge of 0 the defect has the localised electron. 74% of its orbital is on one Zr. The Zr's 8 bonds to S, of 2.58 to 3.14 Å, change by between −0.07 and +0.12 Å.", "At a charge of 0 the defect can capture a hole from the valence-band top, which frees 1.99 eV. The atoms then move, by 2.2 amu^½ Å in mass-weighted distance, and give 0.34 eV to phonons, so the emission peaks at 1.65 eV. Of that relaxation, 0.15 eV is the correction for the cell's size, mostly for the ions' polarisation beyond it. The motion and its forces are only those within the cell. By the forces that set off that motion, the phonons' mean energy is 28 meV, and so the Huang–Rhys factor is 12. That makes the band 0.23 eV wide at half its height in the cold, and 0.33 eV at 300 K. The two states' parabolas cross 2.0 eV up, which is the classical barrier to capture without light. Any error in HSE06's gap passes into these energies. Stiff modes rule the phonons' mean energy, so the Huang–Rhys factor is a lower bound. This isn't the light of a transition within Zr's own d or f shells, which wasn't calculated. The hole is taken from its band's edge, though by this method it first traps itself in this crystal, by perhaps 0.19 eV, which would lower the zero-phonon line by as much. In our tests in GaN, this method's emission peaks were 0.15 to 0.9 eV too low.", "Where Zr has a partly filled d or f shell, its levels are less sure, since r²SCAN misplaces such a shell. Much of the conduction-band bottom lies on La, whose 4f levels r²SCAN misplaces, so the defect's levels are less sure than usual.", "With the Fermi level less than 0.62 eV above the valence-band top its energy is below zero, so it would form until it had pushed the Fermi level back.", "Only the nearest neighbours are listed, so longer bonds may be left out. HSE06 often makes so wide a gap too narrow, by a few tenths of an eV or, in the widest, by over 2 eV, so levels may lie further from one edge or both than is given, and one just inside the true gap may be missed. The edges' error also passes into the formation energies of charged states, and of those with a shallow or localised carrier."]}, "run_times": {"this_property": ["Our DFT code, r²SCAN single point (24 atoms, 36 k-points): 25 s on 4 vCPUs (AMD EPYC).", "Our DFT code, HSE06 single point with band energies (24 atoms, 36 k-points, bands at 2 k-points): 3.6 min on 32 vCPUs (AMD EPYC).", "Our DFT code, r²SCAN single point with band energies (24 atoms, 45 k-points, bands at 4 k-points): 33 s on 4 vCPUs (AMD EPYC).", "Our DFT code, r²SCAN DFPT Γ-point phonons, permittivity and Born charges with their ground state (24 atoms, 45 k-points, further k-points of its own for the field's response): 2.7 min on 16 vCPUs (AMD EPYC).", "pydefect, finite-size charge corrections, 17 runs: 1 to 4 s each on 4 vCPUs, summing to 39 s.", "Its runs, timed or not, include those on the perfect crystal, and any on an element, but not those behind its hull of competing phases."]}}